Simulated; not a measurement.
{"formula": "FeNi4Zn5", "space_group": "P4/mmm", "property": "orbital make-up of the electronic states", "method": {"name": "r²SCAN, with Löwdin's projections of the states", "program": "our DFT code", "known_error": "In our tests on 61 crystals, our DFT code and VASP agreed within 0.05 eV on a centre and 1 point on a share nine times in ten, but another choice of orbitals often changes a share by 10 to 60% of itself, and typically moves a centre by 0.1 eV, or by 0.3 for an early metal's d and 0.7 for a metal's p."}, "notes": ["Our DFT code projects the states on free atoms' orbitals, made orthogonal by Löwdin's method, and our own script averages over energy, so counts and shares are approximate.", "A shell's centre is the mean energy of the middle 80% of its filled states, over all its element's atoms, and its marks are the means around their 10% and 90% points. Its count includes its share of the bonds, so a formally empty shell has one too.", "In our tests against measurement (in arXiv:1505.05245 and arXiv:2007.11150), r²SCAN put the d states of Zn and Cd 1.6 to 3.2 eV too high.", "Energies are from the Fermi level, and states are counted down to −12 eV, or −17 for Zn 3d. A shell may have gaps between its marks, so its centre is a mean and needn't be a level. Weight in a distant band can pull a mark far out, and the centre too.", "Densities of states are of both spins, and are converged to about 5%, except beside narrow peaks and in dips. Those at the Fermi level are averaged over about 0.1 eV, so beside a steep edge they take in its tail.", "The rest of the states lies in shells that aren't named, such as most elements' outer s, or in no orbital, as between the atoms. Most metals' empty p shells aren't projected on, so their neighbours' counts and shares take in part of that weight.", "The remaining notes are on the crystal's structure and ground state.", "r²SCAN puts the magnetic metals Cr, Fe and Co too low in energy beside many of their compounds, so one that has been made can seem unstable, most of all where that element is among its competing phases.", "r²SCAN can give a metal moments that are too large, or that the real one lacks, and can choose the wrong order."], "caution": "The crystal's structure or ground state is in some doubt; see the notes after the results.", "structure": {"cell": {"a": 2.661, "c": 16.643}, "sites": [["Fe", "1a", 0, 0, 0], ["Ni", "2g", 0, 0, 0.2074], ["Ni", "2g", 0, 0, 0.4026], ["Zn", "1d", 0.5, 0.5, 0.5], ["Zn", "2h", 0.5, 0.5, 0.1097], ["Zn", "2h", 0.5, 0.5, 0.305]], "relaxed_in": "r²SCAN", "starting_structure": "a calculated one from the Alexandria database"}, "values": {"filled_shells": {"Fe 3d": {"electrons_per_atom": 6.9, "centre_eV": -2.75, "lower_mark_eV": -4.6, "upper_mark_eV": -0.8}, "Ni 3d": {"electrons_per_atom": 9.1, "centre_eV": -1.73, "lower_mark_eV": -3.3, "upper_mark_eV": -0.8}, "Zn 3d": {"electrons_per_atom": 10.0, "centre_eV": -7.45, "lower_mark_eV": -8.0, "upper_mark_eV": -6.8}}, "states_at_the_fermi_level_per_eV_per_atom": 0.35, "mean_states_per_eV_per_atom_in_ranges_from_the_fermi_level": {"−1.5 to 0 eV": 1.34, "−0.3 to 0 eV": 0.43, "0 to 0.3 eV": 0.35, "0 to 1.5 eV": 0.4}, "shares_at_the_fermi_level_percent": {"Ni 3d": 39, "Fe 3d": 24, "Zn 3d": 2, "the rest": 35}, "states_at_the_fermi_level_per_eV_per_atom_of_its_element": {"Fe 3d": 0.84, "Ni 3d": 0.34, "Zn 3d": 0.012}}, "ground_state": {"method": "r²SCAN", "program": "our DFT code", "energy_above_hull_meV_per_atom": 26, "magnetic_order": "antiferromagnetic", "kind_of_order_is_decided_in_this_method": false}, "notes_on_the_results": {"notes": ["Within 1.5 eV of the Fermi level the density of states, per eV and atom and averaged over about 0.1 eV, is highest (3.00) at −1.10 eV. It stays above half of that from −1.43 to −0.88 eV. Within 1.5 eV of the Fermi level it is lowest (0.34) at +0.05 eV.", "The remaining notes are on the crystal's structure and ground state.", "The magnetic order is undecided, since the lowest states are too close to rank with confidence."]}, "run_times": {"this_property": ["Our DFT code, r²SCAN single point with density of states (20 atoms, 507 k-points, 1,875-point k-mesh for the density of states, spin-polarised): 2.2 min on 16 vCPUs (AMD EPYC)."]}}